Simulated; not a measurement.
{"formula": "Na2TiSiS5", "space_group": "Cmc2_1", "property": "band gap", "method": {"name": "HSE06, without phonons or spin–orbit coupling, but for the values that name the coupling", "program": "dft", "known_error": "In our tests on 150 semiconductors to which it gave 1 to 4 eV, HSE06 missed the measured gap by 0.3 eV on average, and was up to about 1 eV too narrow in ionic ones."}, "notes": ["Coordinates of k are in the reciprocal axes of the conventional cell."], "values": {"band_gap_eV": 2.17, "gap_type": "direct", "valence_top_at": "zone-boundary point k = (0, 1, 0)", "conduction_bottom_at": "zone-boundary point k = (0, 1, 0)", "least_direct_gap_eV": 2.17, "band_gap_with_spin_orbit_eV": 2.16}, "structure": {"cell": {"a": 3.519, "b": 17.176, "c": 12.46}, "sites": [["Na", "4a", 0, 0.1122, 0], ["Na", "4a", 0, 0.1219, 0.3503], ["Ti", "4a", 0, 0.223, 0.628], ["Si", "4a", 0, 0.431, 0.2462], ["S", "4a", 0, 0.0509, 0.6398], ["S", "4a", 0, 0.2896, 0.0011], ["S", "4a", 0, 0.3083, 0.2702], ["S", "4a", 0, 0.3468, 0.6684], ["S", "4a", 0, 0.4911, 0.3871]], "relaxed_in": "r²SCAN", "starting_structure": "a calculated one from the Alexandria database"}, "ground_state": {"method": "r²SCAN", "program": "dft", "energy_above_hull_meV_per_atom": 41, "band_gap_eV": 1.37, "magnetic_order": "none"}, "notes_on_the_results": {"notes": ["The conduction bands are as low at Γ, to within 0.01 eV.", "The gap with spin–orbit coupling is HSE06's, less the 0.01 eV that the coupling takes from the gap in r²SCAN on this structure."]}, "run_times": {"this_property": ["HSE06 single point with band energies (18 atoms, 81 k-points, bands at 3 k-points): 49 s on 32 vCPUs (Intel Xeon).", "r²SCAN+SOC single point with band energies (18 atoms, 40 k-points, with a search for the band edges over many further k-points): 91 s on 16 vCPUs (Intel Xeon).", "Together these used 50 vCPU-minutes.", "Of these, the runs added for a study of the band edges with spin–orbit coupling (methods run: r²SCAN+SOC) used 24 vCPU-minutes.", "A calculation may also rest on runs that weren't added for it."]}}